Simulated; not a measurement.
{"formula": "Y2O2(CO3)", "space_group": "Cmcm", "property": "band gap under pressure", "method": {"name": "r²SCAN, from cells of slightly less and more volume with the shape and atoms relaxed, at 0 K", "program": "dft", "known_error": "In our tests of r²SCAN on nine mostly stiff crystals without moments, the gap's dE/d ln V was on average 1.0 eV from the measured one and its dE/dP 7 meV per GPa, though a soft crystal's error per GPa can be many times that."}, "notes": ["The remaining notes are on the crystal's structure and ground state.", "The gap in r²SCAN is typically 20 to 30% too narrow, by our tests."], "caution": "The crystal's structure or ground state is in some doubt; see the notes after the results.", "values": {"gap_slope_with_pressure_meV_per_GPa": 19.6, "gap_slope_with_log_volume_eV": -2.68, "least_direct_gap_slope_with_log_volume_eV": -2.67, "hydrostatic_bulk_modulus_GPa": 137}, "structure": {"cell": {"a": 3.766, "b": 6.834, "c": 15.062}, "sites": [["Y", "8f", 0, 0.1654, 0.0933], ["C", "4c", 0, 0.428, 0.25], ["O", "4c", 0, 0.2425, 0.25], ["O", "8f", 0, 0.1633, 0.5576], ["O", "8f", 0, 0.4837, 0.6744]], "relaxed_in": "r²SCAN", "starting_structure": "a calculated one, made by putting other elements into a structure from the Materials Project or the Crystallography Open Database and relaxing it with the learned potential PET-OMat"}, "ground_state": {"method": "r²SCAN", "program": "dft", "energy_above_hull_meV_per_atom": 32, "band_gap_eV": 4.83, "magnetic_order": "none"}, "notes_on_the_results": {"notes": ["With 2% less and more volume (steps of 0.02 in ln V), and the shape and atoms relaxed, the pressure changes by +2.86 and −2.61 GPa, which is a bulk modulus of 137 GPa. Each 1% of volume changes a by 0.39%, b by 0.41% and c by 0.20%.", "The r²SCAN gap changes by +54 meV when squeezed and by −54 meV when stretched, so dE/d ln V is −2.68 eV and dE/dP is 19.6 meV per GPa.", "The least direct gap changes by +54 meV when squeezed and by −53 meV when stretched, so its dE/d ln V is −2.67 eV and its dE/dP is 19.5 meV per GPa.", "The remaining notes are on the crystal's structure and ground state.", "The crystal lies 32 meV per atom above another structure of this formula, one built by analogy with a form of La₂CO₅, in space group C2/c."]}, "run_times": {"this_property": ["r²SCAN relaxation in a fixed cell, 6 runs (16 atoms, 216 k-points): from 10 s (4 steps) to 20 s (6 steps) on 16 vCPUs, summing to 80 s.", "r²SCAN single point with band energies, 3 runs (16 atoms, 48 k-points): from 15 s (bands at 39 k-points) to 16 s (bands at 45 k-points) on 4 vCPUs (Intel Xeon), summing to 46 s.", "Together these used 24 vCPU-minutes."]}}